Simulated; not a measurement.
{"formula": "AgAuNb2Se4", "space_group": "P-3m1", "property": "Bader charges", "method": {"name": "r²SCAN, with Bader's analysis of the density", "program": "our DFT code", "known_error": "In our tests on over 100 crystals, our DFT code's and VASP's mean charges of an element differed by 0.01 e in the median, and by about 0.3 e at most, in perchlorates, where our DFT code's match a calculation with all the electrons."}, "notes": ["Sites are numbered by element in the order of the structure's list, and are given only where an element's atoms differ by 0.05 e or more.", "A Bader charge is not an oxidation state: in a salt it's usually smaller, and in an alloy it also counts how the atoms share the space.", "Our own script averages the atoms' charges, and gives any maximum of the density on a bond between two like atoms of a non-metal or metalloid to those atoms.", "Electrons between the atoms, as in an electride, count as an atom's unless the density has a maximum there.", "The values leave out spin–orbit coupling.", "The remaining notes are on the crystal's structure and ground state.", "r²SCAN puts Cu's and Ag's filled d levels too high, so such a compound's gap is typically 0.6 to 1.1 eV too narrow, and can close."], "structure": {"cell": {"a": 3.485, "c": 16.433}, "sites": [["Ag", "1a", 0, 0, 0], ["Au", "1b", 0, 0, 0.5], ["Nb", "2d", "1/3", "2/3", 0.2523], ["Se", "2c", 0, 0, 0.1527], ["Se", "2c", 0, 0, 0.3516]], "relaxed_in": "r²SCAN", "starting_structure": "a calculated one from the Open Quantum Materials Database"}, "values": {"mean_charges_e": {"Ag": 0.24, "Au": 0.06, "Nb": 1.36, "Se": -0.76}, "charges_of_unlike_sites_e": {"Se1": -0.81, "Se2": -0.71}, "mean_basin_volumes_Å3": {"Ag": 24.9, "Au": 25.9, "Nb": 14.4, "Se": 23.3}}, "ground_state": {"method": "r²SCAN", "program": "our DFT code", "energy_above_hull_meV_per_atom": 80, "magnetic_order": "none"}, "run_times": {"this_property": ["Our DFT code, r²SCAN single point with Bader charges (8 atoms, 576 k-points): 27 s on 4 vCPUs (Intel Xeon)."]}}